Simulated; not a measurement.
{"formula": "Ca5Si2O8(CO3)", "space_group": "P2_1/c", "property": "point defect", "of": {"defect": "Cl on O's site", "site": ["O", "4e", 0.0337, 0.1523, 0.6162]}, "method": {"name": "r²SCAN supercell at one k-point, searched from several starting structures in PBEsol, relaxed in VASP, given its energies by single points in our DFT code, corrected for its size, and set against HSE06's band edges", "program": "VASP 6.6.1 for the supercells' structures, with our DFT code for their energies, our DFT code for the band edges and the permittivity, and pydefect 0.10.1 for the correction", "known_error": "Twenty donors' levels were 0.15 eV from measured ones on average, but the seven deeper than 0.1 eV were 0.4 off and the worst 1.4; formation energies were 0.5 eV off for Schottky and Frenkel pairs, nearly all in halides, and a like calculation of neutral oxygen vacancies was 0.8 eV off. All those tests but the oxygen vacancies' had VASP's energies for the supercells, and not our DFT code's. The cells weren't relaxed again in our DFT code, which would usually change the energies only slightly."}, "notes": ["Charges from +1 to −1 were calculated, in a supercell of 152 atoms whose images lie 12.4 Å apart. There, at one mean-value k-point, away from Γ, VASP relaxed twelve defect structures with PBEsol, and then, with r²SCAN, the best at each charge that the defect held. A relaxation stops, often at its first step in the second functional, once it is predicted to gain under 4 meV more in the first or 8 meV in the second, and that gain is counted. One that runs out of steps may have up to 50 meV left. The size correction (after Kumagai and Oba) uses a static permittivity of 8.6 to 11.8 by axis. Of three sites it is on the one that is lowest at a charge of +1, by 0.00 and 1.56 eV in PBEsol. Its other charges were started only there, and on another site its levels may differ. Of the eleven sites that O has, only three were calculated.", "The remaining notes are on the crystal's structure and ground state.", "The gap in r²SCAN is typically 20 to 30% too narrow, by our tests."], "caution": "Some of these results are doubtful; see the notes after them.", "values": {"host_band_gap_eV": 6.39, "stable_charges": [1], "further_charges_may_be_stable": true, "transition_levels": [], "formation_energy_with_fermi_level_at_valence_band_top_eV": {"+1": -0.8}, "formation_energy_with_fermi_level_in_mid_gap_eV": 2.4, "growth_for_these_energies": {"favours_the_defect": "most", "chemical_potentials_from_elements_at_0_K_eV": {"Cl": -2.0, "O": -2.61}, "in_equilibrium_with": ["elemental C", "solid CaCO₃ from the Materials Project", "solid CaSiO₃ from the Materials Project", "solid Ca₃SiO₄Cl₂ from the Materials Project"]}}, "structure": {"cell": {"a": 14.145, "b": 6.687, "c": 10.456, "beta": 101.35}, "sites": [["Ca", "4e", 0.0445, 0.0608, 0.2602], ["Ca", "4e", 0.111, 0.7418, 0.0323], ["Ca", "4e", 0.3262, 0.0082, 0.1333], ["Ca", "4e", 0.3308, 0.0086, 0.5458], ["Ca", "4e", 0.4264, 0.6599, 0.3595], ["Si", "4e", 0.1044, 0.2497, 0.0266], ["Si", "4e", 0.4434, 0.223, 0.3666], ["C", "4e", 0.2196, 0.6994, 0.3114], ["O", "4e", 0.0305, 0.1617, 0.8991], ["O", "4e", 0.0337, 0.1523, 0.6162], ["O", "4e", 0.1288, 0.7181, 0.2924], ["O", "4e", 0.1653, 0.0686, 0.1095], ["O", "4e", 0.17, 0.0766, 0.4769], ["O", "4e", 0.2638, 0.6974, 0.2141], ["O", "4e", 0.2703, 0.688, 0.4289], ["O", "4e", 0.3887, 0.1667, 0.7349], ["O", "4e", 0.4031, 0.505, 0.8607], ["O", "4e", 0.418, 0.1641, 0.9948], ["O", "4e", 0.4406, 0.7415, 0.1265]], "relaxed_in": "r²SCAN", "starting_structure": "a measured one from the Crystallography Open Database"}, "ground_state": {"method": "r²SCAN", "program": "our DFT code", "energy_above_hull_meV_per_atom": 0, "magnetic_order": "none"}, "notes_on_the_results": {"notes": ["Aligned by the mean electrostatic potential, HSE06's valence-band top lies 0.78 eV below r²SCAN's, and its conduction-band bottom 0.29 eV above r²SCAN's, whose gap is 5.32 eV with the supercell's settings. Unless it is said below, a deep level stays put while those edges move, so its depth changes by that edge's shift.", "The formation energies and levels are from single points in our DFT code with r²SCAN, at the same k-point, on the structures that VASP relaxed: the perfect cell's and the defect's at charges of +1, 0 and −1. The elements' energies are our DFT code's too, as the chemical potentials are. The structures, the spins, the orbitals that decide which states count and the relaxation that follows a capture are VASP's. So are r²SCAN's own gap and band edges above.", "At a charge of +1, it has 1 Si at 2.16 Å and 3 Ca at 2.71 to 2.88 Å, where O had 1 Si at 1.64 Å and 4 Ca at 2.34 to 3.05 Å (of which 1 Ca is now 3.15 Å away), and lies 0.7 Å off the site. At a charge of −1, it has 4 Ca at 2.55 to 2.74 Å, 6 O at 2.74 to 3.00 Å and 1 Si at 2.97 Å, where O had 1 Si at 1.64 Å, 3 Ca at 2.34 to 2.43 Å and 5 O at 2.58 to 2.97 Å, and lies 0.5 Å off the site, and one Si atom has moved 1.1 Å away from the defect's site.", "The following capture's numbers are only for information, and aren't settled, since the energy of one of its two charges isn't. At a charge of −1 the defect can capture a hole from the valence-band top, which frees 4.91 eV. The atoms then move, by 2.6 amu^½ Å in mass-weighted distance, and give 1.54 eV to phonons, so the emission peaks at 3.36 eV. Of that relaxation, 0.36 eV is the correction for the cell's size, mostly for the ions' polarisation beyond it. The motion and its forces are only those within the cell. By the forces that set off that motion, the phonons' mean energy is 70 meV, and so the Huang–Rhys factor is 22. That makes the band 0.78 eV wide at half its height in the cold, and 0.83 eV at 300 K. The two states' parabolas cross 1.8 eV up, which is the classical barrier to capture without light. Any error in HSE06's gap passes into these energies. This capture is at the level (0/−1), 4.91 eV above the valence-band top and 1.48 eV below the conduction-band bottom. That isn't among the levels above, since the state at a charge of 0 misses being stable by 0.04 eV where it comes nearest. In that state, with one unpaired electron and 77% of the atoms' spin on one Si and two O, it has 4 Ca at 2.58 to 2.78 Å, 1 Si at 2.79 Å and 6 O at 2.81 to 3.02 Å, where O had 1 Si at 1.64 Å, 3 Ca at 2.34 to 2.43 Å and 5 O at 2.58 to 2.97 Å, and lies 0.5 Å off the site, and one Si atom has moved 1.0 Å away from the defect's site.", "At a charge of −1, but for the move of the conduction-band bottom to HSE06's, electrons are bound hardly more deeply than in the perfect crystal, if at all, and may lie on the host. So that charge isn't counted. Whether a charge more negative than +1 is stable isn't known, since that turns on an energy that this method can't give.", "These numbers aren't settled, and are only for information. With the Fermi level at the valence-band top, the formation energy came out at 4.20 eV at a charge of 0 and 9.11 eV at −1. Counted from the valence-band top, the runs put the level (+1/−1) at 4.95 eV.", "Cl₂ and O₂ are taken as no richer than at 1000 K and 1 bar, and all else is at 0 K. With the Fermi level less than 0.80 eV above the valence-band top its energy is below zero, so it would form until it had pushed the Fermi level back. The supercell's shape and volume were held, and the strain around this Cl reaches its images, so the formation energies may be too high or too low.", "Only the nearest neighbours are listed, so longer bonds may be left out. HSE06 often makes so wide a gap too narrow, by a few tenths of an eV or, in the widest, by over 2 eV, so levels may lie further from one edge or both than is given, and one just inside the true gap may be missed. The edges' error also passes into the formation energies of charged states, and of those with a shallow or localised carrier."]}, "run_times": {"this_property": ["Our DFT code, r²SCAN single point (76 atoms, 12 k-points): 11 s on 16 vCPUs (AMD EPYC).", "Our DFT code, HSE06 single point with band energies (76 atoms, 9 k-points, bands at 1 k-point): 6.3 min on 32 vCPUs (AMD EPYC).", "Our DFT code, r²SCAN single point with band energies (76 atoms, 30 k-points, bands at 4 k-points): 28 s on 16 vCPUs (AMD EPYC).", "Our DFT code, r²SCAN DFPT Γ-point phonons, permittivity and Born charges with their ground state (76 atoms, 12 k-points, further k-points of its own for the field's response): 6.1 min on 16 vCPUs (AMD EPYC).", "pydefect, finite-size charge corrections, 12 runs: 2 to 3 s each on 4 vCPUs (AMD EPYC), summing to 29 s.", "Our DFT code, r²SCAN single point, 4 runs (152 atoms, 1 k-point): from 84 s (charged cell) to 7.4 min (spin-polarised) on 4 vCPUs (Intel Xeon), summing to 16 min.", "Its runs, timed or not, include those on the perfect crystal, and any on an element, but not those behind its hull of competing phases."]}}